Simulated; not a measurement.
{"formula": "Sr3Al2N4", "space_group": "C2/c", "property": "spin–orbit splittings at the band edges", "method": {"name": "r²SCAN with spin–orbit coupling", "program": "dft", "known_error": "In our tests on 11 semiconductors with no atom heavier than tellurium, r²SCAN's split-off energies were typically 5% under the measured ones (in Carrier and Wei, arXiv:cond-mat/0403409), while its gaps are usually too narrow, and its spin splittings have had only one test against measurement (Sakano et al., arXiv:1205.3005)."}, "notes": ["The bands, and so the gap, were made self-consistent with spin–orbit coupling, with no atom moved.", "The crystal has an inversion, which with time reversal keeps every level twofold, so no band's spins are split.", "Coordinates of k are in the reciprocal axes of the conventional cell.", "The remaining notes are on the crystal's structure and ground state.", "The gap in r²SCAN is typically 20 to 30% too narrow, by our tests."], "structure": {"cell": {"a": 11.154, "b": 8.613, "c": 5.718, "beta": 93.56}, "sites": [["Sr", "4e", 0, 0.1022, 0.25], ["Sr", "8f", 0.1207, 0.3614, 0.5597], ["Al", "8f", 0.2082, 0.1183, 0.9239], ["N", "8f", 0.1281, 0.3102, 0.0178], ["N", "8f", 0.1726, 0.0631, 0.6033]], "relaxed_in": "r²SCAN", "starting_structure": "a calculated one from the Alexandria database"}, "values": {"r²SCAN_gap_without_the_coupling_eV": 2.48, "r²SCAN_gap_with_the_coupling_eV": 2.48, "valence_top_at": "near k = (0.37, 0, −0.04)", "conduction_bottom_at": "near k = (0, 0.17, 0)", "valence_spin_splitting_meV": 0, "valence_spin_splitting_coefficient_α_eV_Å": 0, "conduction_spin_splitting_meV": 0, "conduction_spin_splitting_coefficient_α_eV_Å": 0}, "ground_state": {"method": "r²SCAN", "program": "dft", "energy_above_hull_meV_per_atom": 49, "magnetic_order": "none"}, "notes_on_the_results": {"notes": ["Without the coupling, neither edge is a threefold level that lies clear of the other bands, so no split-off energy is given.", "The remaining notes are on the crystal's structure and ground state.", "The crystal lies 49 meV per atom above another structure of this formula, one from the Materials Project in space group Pnna."]}, "run_times": {"this_property": ["r²SCAN+SOC single point with band energies (18 atoms, 32 k-points, with a search for the band edges over many further k-points): 16 s on 16 vCPUs (AMD EPYC)."]}}